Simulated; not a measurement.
{"formula": "BaSr2CdO4", "space_group": "Cmcm", "property": "Bader charges", "method": {"name": "r²SCAN, with Bader's analysis of the density", "program": "our DFT code", "known_error": "In our tests on over 100 crystals, our DFT code's and VASP's mean charges of an element differed by 0.01 e in the median, and by about 0.3 e at most, in perchlorates, where our DFT code's match a calculation with all the electrons."}, "notes": ["Sites are numbered by element in the order of the structure's list, and are given only where an element's atoms differ by 0.05 e or more.", "A Bader charge is not an oxidation state: in a salt it's usually smaller, and in an alloy it also counts how the atoms share the space.", "Our own script averages the atoms' charges, and gives any maximum of the density on a bond between two like atoms of a non-metal or metalloid to those atoms.", "The remaining notes are on the crystal's structure and ground state.", "The gap in r²SCAN is typically 20 to 30% too narrow, by our tests."], "values": {"mean_charges_e": {"Ba": 1.53, "Sr": 1.54, "Cd": 1.05, "O": -1.42}, "charges_of_unlike_sites_e": {"O1": -1.51, "O2": -1.33, "O3": -1.41}, "mean_basin_volumes_Å3": {"Ba": 24.7, "Sr": 17.0, "Cd": 16.0, "O": 17.0}}, "structure": {"cell": {"a": 3.659, "b": 12.376, "c": 12.606}, "sites": [["Ba", "4c", 0, 0.1165, 0.25], ["Sr", "8f", 0, 0.3712, 0.0405], ["Cd", "4c", 0, 0.851, 0.25], ["O", "4a", 0, 0, 0], ["O", "4c", 0, 0.4507, 0.25], ["O", "8f", 0, 0.2634, 0.6205]], "relaxed_in": "r²SCAN", "starting_structure": "a calculated one from the Alexandria database"}, "ground_state": {"method": "r²SCAN", "program": "our DFT code", "energy_above_hull_meV_per_atom": 65, "magnetic_order": "none"}, "run_times": {"this_property": ["Our DFT code, r²SCAN single point with Bader charges (16 atoms, 180 k-points): 35 s on 4 vCPUs (Intel Xeon)."]}}